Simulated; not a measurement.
{"formula": "PbBiF5", "space_group": "P1", "property": "spin–orbit splittings at the band edges", "method": {"name": "r²SCAN with spin–orbit coupling", "program": "dft", "known_error": "In our tests on 11 semiconductors with no atom heavier than tellurium, r²SCAN's split-off energies were typically 5% under the measured ones (in Carrier and Wei, arXiv:cond-mat/0403409), while its gaps are usually too narrow, and its spin splittings have had only one test against measurement (Sakano et al., arXiv:1205.3005)."}, "notes": ["The bands, and so the gap, were made self-consistent with spin–orbit coupling, with no atom moved.", "Coordinates of k are in the reciprocal axes of the conventional cell.", "The remaining notes are on the crystal's structure and ground state.", "Without spin–orbit coupling, the gap in r²SCAN of a compound of Pb, Bi or Po can be far wider than the real one, as it is in PbTe and Bi₂Te₃.", "With spin–orbit coupling a gap in r²SCAN is usually too narrow, so it needn't be nearer the real one than the gap without."], "values": {"r²SCAN_gap_without_the_coupling_eV": 4.89, "r²SCAN_gap_with_the_coupling_eV": 3.98, "valence_top_at": "near k = (−0.61, 0.38, 0.19)", "conduction_bottom_at": "near k = (−0.04, 0.37, 0.4)", "valence_spin_splitting_meV": 19, "conduction_spin_splitting_meV": 470}, "structure": {"cell": {"a": 4.085, "b": 4.306, "c": 7.076, "alpha": 91.45, "beta": 105.4, "gamma": 118.37}, "sites": [["Pb", "1a", 0, 0, 0], ["Bi", "1a", 0.89, 0.365, 0.5252], ["F", "1a", 0.262, 0.0734, 0.3624], ["F", "1a", 0.2951, 0.603, 0.9115], ["F", "1a", 0.5525, 0.2058, 0.737], ["F", "1a", 0.6951, 0.7739, 0.5406], ["F", "1a", 0.7882, 0.3339, 0.1829]], "relaxed_in": "r²SCAN", "starting_structure": "a calculated one from the Materials Project"}, "ground_state": {"method": "r²SCAN", "program": "dft", "energy_above_hull_meV_per_atom": 53, "magnetic_order": "none"}, "notes_on_the_results": {"notes": ["Without the coupling, neither edge is a threefold level that lies clear of the other bands, so no split-off energy is given.", "Spins at the valence edge: the band's two branches lie 19 meV apart, with their spins roughly along [1 1 3]. The edge is a valley away from the k-points at which time reversal makes them meet, so it has no linear coefficient.", "Spins at the conduction edge: the band's two branches lie 470 meV apart, with their spins roughly along [1 0 −3]. The edge is a valley away from the k-points at which time reversal makes them meet, so it has no linear coefficient. Of such points the band comes nearest to the edge at the zone-boundary point k = (0, 0.5, −0.5), 139 meV higher, near which its branches part by 2αk, with α of 1.11 eV Å roughly along [0 1 0], 0.15 roughly along [3 1 1], and next to nothing at right angles to both."]}, "run_times": {"this_property": ["r²SCAN+SOC single point with band energies (7 atoms, 96 k-points, with a search for the band edges over many further k-points): 21 s on 16 vCPUs (Intel Xeon)."]}}